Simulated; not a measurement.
{"formula": "K2Y2NpS6", "space_group": "C2/m", "property": "refractive index and optical absorption", "method": {"name": "r²SCAN+rVV10 by independent particles, moved to HSE06's gap, without excitons, local fields, phonons or spin–orbit coupling", "program": "dft", "known_error": "We have no test on magnets, and in our tests on 54 other crystals with direct gaps over 1.2 eV, it missed the refractive index measured below the gap by 3% on average."}, "notes": ["Spin–orbit coupling, which is left out, splits a partly filled f shell, and may change the gap and this spectrum markedly.", "The onsets share the error of HSE06's gap. We have no test on such magnets, and in our tests on four magnetic dioxides of actinides HSE06 missed the measured gap by 0.3 eV on average.", "The remaining notes are on the crystal's structure and ground state.", "A partly filled 5f shell has several states in r²SCAN, and a calculation can end in one that is up to 0.1 eV per atom above the lowest, with another gap and another ranking of the magnetic orders.", "The ground state's moments on neptunium are the spins alone, without the orbital moments that spin–orbit coupling brings. The real moments on neptunium, and their order, may be quite different, or they may vanish.", "r²SCAN puts the filled 5f levels of neptunium too high and the empty ones too low, so the real gap may be much wider than r²SCAN's.", "With spin–orbit coupling a gap in r²SCAN+rVV10 is usually too narrow, so it needn't be nearer the real one than the gap without.", "r²SCAN+rVV10 can choose the wrong magnetic order, or give one to a crystal that really has none."], "caution": "Some of these results are doubtful; see the notes after them.", "values": {"refractive_index_at_long_wavelengths": 2.09, "electronic_permittivity": 4.36, "refractive_index_at_589_nm": 2.17, "refractive_index_at_589_nm_by_polarisation": {"perpendicular to the ab plane": 2.04, "along a": 2.23, "along b": 2.23}, "birefringence_at_long_wavelengths": 0.153, "birefringence_at_589_nm": 0.185, "abbe_number": 18, "onset_of_direct_absorption_at_1_per_μm_eV": 3.24, "onset_above_band_gap_eV": 0.19, "onset_of_direct_absorption_at_10_per_μm_eV": 4.05, "direct_absorption_at_589_nm_per_μm": 0, "efficiency_of_an_ideal_solar_cell_0.5_μm_thick_by_direct_absorption_percent": 1.6}, "structure": {"cell": {"a": 6.928, "b": 11.978, "c": 7.736, "beta": 107.57}, "sites": [["K", "4g", 0, 0.1689, 0], ["Y", "4h", 0, 0.3339, 0.5], ["Np", "2c", 0, 0, 0.5], ["S", "4i", 0.2597, 0, 0.301], ["S", "8j", 0.2304, 0.1652, 0.6989]], "relaxed_in": "r²SCAN+rVV10", "starting_structure": "a calculated one from the Alexandria database"}, "ground_state": {"method": "r²SCAN+rVV10", "program": "dft", "energy_above_hull_meV_per_atom": 15, "magnetic_order": "antiferromagnetic"}, "notes_on_the_results": {"notes": ["Every transition is moved up by 1.54 eV, which makes the least direct gap 3.07 eV, as in HSE06. That is also its band gap, to within 0.02 eV.", "The transition across r²SCAN+rVV10's least direct gap is forbidden or nearly so: its Kane energy 2|p|²/m is under 0.01 eV. The first transition at that point whose mean Kane energy is 1 eV or more lies 2.03 eV higher.", "Some polarisation reaches 1 per μm at 3.21 eV, and at 3.82 eV all of them do, a spread of 0.61 eV. The first polarisation lies along b and the last at 24° from c, 90° apart. In between, the strongest absorption falls back to 0.06 per μm, at 3.66 eV.", "Up to 10 eV, the mean ε₂, smoothed by 0.1 eV, has peaks of 2.6 at 4.4 eV, 5.3 at 6.0 eV and 6.7 at 8.5 eV.", "Sunlight (AM1.5G) offers 1.6 mA/cm² above the band gap of 3.05 eV, of which a film 500 nm thick on a mirror, with no reflection at its front, absorbs 0.6. With only the radiative loss of a perfect absorber with that gap, a film's efficiency would be 1.6%. That is as uncertain as the absorption near the edge.", "The shift exceeds the gap that it corrects, so the strength of the absorption near the edge is uncertain. Where that absorption is strong, the index is uncertain too, even at long wavelengths. In a magnet one shift for all transitions is crude, and those within an ion's own shell, which colour many such crystals, are missing. With Np, spin–orbit coupling could lower the edge by anything from almost nothing to about 1.2 eV, and no value from this spectrum is corrected for that. If p, d or f levels of Np form a band edge, spin–orbit coupling mixes them, which can brighten a weak or forbidden transition, though not one that parity forbids, and can shrink the spread between polarisations. r²SCAN+rVV10 misplaces the f levels of Np, so the transitions from or to them are unreliable."]}, "run_times": {"this_property": ["HSE06 single point with band energies, 2 runs (22 atoms, 12 k-points, bands at 6 k-points, spin-polarised): 5.7 to 6.6 min each on 32 vCPUs (Intel Xeon).", "PBEsol+U single point, 2 runs (22 atoms, 6 k-points, spin-polarised): 18 to 59 s each on 4 vCPUs (Intel Xeon).", "PBEsol+U search for the lowest filling of the orbitals (22 atoms, 6 k-points, spin-polarised, light settings): 1.7 min on 4 vCPUs (Intel Xeon).", "r²SCAN+rVV10 single point with independent-particle optics, 2 runs (22 atoms, 80 k-points, spin-polarised): 81 s (1 k-point for the optics, 84 empty bands) and 19 min (153 empty bands, k·p interpolation between the k-points) on 16 vCPUs.", "Together these used 12 vCPU-hours."]}}